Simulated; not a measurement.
{"formula": "BaAgVTe3", "space_group": "P2_1/m", "property": "orbital make-up of the electronic states", "method": {"name": "r²SCAN+rVV10, with Löwdin's projections of the states", "program": "our DFT code", "known_error": "In our tests on 61 crystals, our DFT code and VASP agreed within 0.05 eV on a centre and 1 point on a share nine times in ten, but another choice of orbitals often changes a share by 10 to 60% of itself, and typically moves a centre by 0.1 eV, or by 0.3 for an early metal's d and 0.7 for a metal's p."}, "notes": ["Our DFT code projects the states on free atoms' orbitals, made orthogonal by Löwdin's method, and our own script averages over energy, so counts and shares are approximate.", "A shell's centre is the mean energy of the middle 80% of its filled states, over all its element's atoms, and its marks are the means around their 10% and 90% points. Its count includes its share of the bonds, so a formally empty shell has one too.", "Energies are from the Fermi level, and states are counted down to −12 eV, or −17 for Ba 5p, V 3d, Te 5s and Te 5p. A shell may have gaps between its marks, so its centre is a mean and needn't be a level. Weight in a distant band can pull a mark far out, and the centre too.", "Densities of states are of both spins, and are converged to about 5%, except beside narrow peaks and in dips. Those at the Fermi level are averaged over about 0.1 eV, so beside a steep edge they take in its tail.", "The rest of the states lies in shells that aren't named, such as most elements' outer s, or in no orbital, as between the atoms. Most metals' empty p shells aren't projected on, so their neighbours' counts and shares take in part of that weight.", "The empty d shell of Ba is projected on for the shares, and not for the counts.", "The d shell of Ba is wide enough to take in part of the neighbours' states, so its weight at the Fermi level can be too high.", "These states are calculated without spin–orbit coupling, which would split Ba 5p and Te 5p.", "The remaining notes are on the crystal's structure and ground state.", "r²SCAN+rVV10 can give a metal moments that are too large, or that the real one lacks, and can choose the wrong order."], "caution": "The crystal's structure or ground state is in some doubt; see the notes after the results.", "structure": {"cell": {"a": 8.356, "b": 4.368, "c": 9.967, "beta": 107.31}, "sites": [["Ag", "2e", 0.0782, 0.25, 0.0889], ["Ba", "2e", 0.2344, 0.25, 0.7666], ["V", "2e", 0.6907, 0.25, 0.6533], ["Te", "2e", 0.0997, 0.25, 0.3726], ["Te", "2e", 0.5346, 0.25, 0.3676], ["Te", "2e", 0.7199, 0.25, 0.9443]], "relaxed_in": "r²SCAN+rVV10", "starting_structure": "a calculated one from the Open Quantum Materials Database"}, "values": {"filled_shells": {"Ag 4d": {"electrons_per_atom": 9.9, "centre_eV": -4.58, "lower_mark_eV": -5.3, "upper_mark_eV": -2.9}, "Ba 5p": {"electrons_per_atom": 6.0, "centre_eV": -13.6, "lower_mark_eV": -13.8, "upper_mark_eV": -12.9}, "V 3d": {"electrons_per_atom": 3.7, "centre_eV": -1.43, "lower_mark_eV": -3.4, "upper_mark_eV": -0.4}, "Te 5s": {"electrons_per_atom": 1.8, "centre_eV": -11.01, "lower_mark_eV": -11.8, "upper_mark_eV": -8.9}, "Te 5p": {"electrons_per_atom": 4.9, "centre_eV": -2.54, "lower_mark_eV": -4.7, "upper_mark_eV": -0.8}}, "states_at_the_fermi_level_per_eV_per_atom": 0.34, "mean_states_per_eV_per_atom_in_ranges_from_the_fermi_level": {"−1.5 to 0 eV": 0.72, "−0.3 to 0 eV": 0.26, "0 to 0.3 eV": 0.36, "0 to 1.5 eV": 0.14}, "shares_at_the_fermi_level_percent": {"V 3d": 61, "Te 5p": 29, "Ba 5d": 3, "Ag 4d": 3, "Te 5s": 1, "the rest": 3}, "states_at_the_fermi_level_per_eV_per_atom_of_its_element": {"Ag 4d": 0.06, "Ba 5d": 0.066, "V 3d": 1.22, "Te 5s": 0.004, "Te 5p": 0.2}}, "ground_state": {"method": "r²SCAN+rVV10", "program": "our DFT code", "energy_above_hull_meV_per_atom": 51, "magnetic_order": "ferromagnetic", "kind_of_order_is_decided_in_this_method": false}, "notes_on_the_results": {"notes": ["Within 1.5 eV of the Fermi level the density of states, per eV and atom and averaged over about 0.1 eV, is highest (1.04) at the lower end of that range. Unaveraged, it is under 0.002, as in a gap or a very light band, from about +0.67 to +1.02 eV.", "The remaining notes are on the crystal's structure and ground state.", "The magnetic order is undecided, since the lowest states are too close to rank with confidence.", "Spin–orbit coupling takes the ground state's density of states at the Fermi level from 0.34 to 0.40 per eV per atom."]}, "run_times": {"this_property": ["Our DFT code, r²SCAN+rVV10 single point with density of states, 2 runs (12 atoms, 160 k-points, 945-point k-mesh for the density of states, spin-polarised): 2.2 to 2.4 min each on 16 vCPUs (AMD EPYC).", "Of these, the runs added for the analysis of the shells (methods run: r²SCAN+rVV10) used 35 vCPU-minutes.", "Of these, the runs added for the analysis of the Fermi level (methods run: r²SCAN+rVV10) used 38 vCPU-minutes.", "A calculation may also rest on runs that weren't added for it."]}}